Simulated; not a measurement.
{"formula": "BaFe2(PO4)2", "space_group": "P1", "property": "a calculation that gave no result", "of": {"calculation": "spin-polarised G₀W₀", "settings": {"start": "r²SCAN"}}, "method": {"name": "spin-polarised G₀W₀, for the crystal as relaxed in r²SCAN+U (U = 2.5 eV on Fe)", "program": "VASP 6.6.1"}, "notes": ["The remaining notes are on the crystal's structure and ground state.", "In our tests on oxides, the gap in r²SCAN with a U missed measured ones by 0.5 eV on average, and was about as often too wide as too narrow.", "r²SCAN+U can choose the wrong magnetic order, or give one to a crystal that really has none.", "With a U, an order of the d orbitals can distort a crystal far more than it really does."], "structure": {"cell": {"a": 4.882, "b": 4.887, "c": 8.27, "alpha": 73.25, "beta": 73.7, "gamma": 60.16}, "sites": [["Ba", "1a", 0, 0, 0], ["Fe", "1a", 0.1728, 0.1665, 0.4898], ["Fe", "1a", 0.8265, 0.8405, 0.5106], ["P", "1a", 0.4232, 0.4301, 0.7279], ["P", "1a", 0.5822, 0.5792, 0.2728], ["O", "1a", 0.1552, 0.4438, 0.6528], ["O", "1a", 0.2579, 0.853, 0.3394], ["O", "1a", 0.3497, 0.3614, 0.9215], ["O", "1a", 0.4347, 0.7567, 0.6679], ["O", "1a", 0.5769, 0.2495, 0.3419], ["O", "1a", 0.6369, 0.6411, 0.0791], ["O", "1a", 0.7536, 0.1609, 0.665], ["O", "1a", 0.8579, 0.5733, 0.3352]], "relaxed_in": "r²SCAN+U (U = 2.5 eV on Fe)", "starting_structure": "a calculated one from the Materials Project"}, "ground_state": {"method": "r²SCAN+U", "program": "our DFT code", "energy_above_hull_meV_per_atom": 0, "magnetic_order": "antiferromagnetic"}, "notes_on_the_results": {"notes": ["In VASP the d electrons didn't stay in the orbitals that they fill in the ground state.", "The remaining notes are on the crystal's structure and ground state.", "The crystal's relaxation began in space group R-3 with 13 atoms in the primitive cell, and didn't keep that symmetry."]}, "run_times": {"this_calculation": ["VASP, G₀W₀@r²SCAN quasiparticle energies with ground states in r²SCAN+U and r²SCAN (26 atoms, 12 k-points, 832 bands, 100 eV screening cutoff, spin-polarised): 35 min on 32 vCPUs (AMD EPYC)."]}}